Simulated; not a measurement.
{"formula": "CrFe2Pt", "space_group": "P4/mmm", "property": "relaxed structure and formation energy", "method": {"name": "r²SCAN", "program": "dft", "known_error": "On magnetic metals in our tests, it missed measured formation enthalpies by 0.08 eV per atom and volumes by 2% on average. Its competing phases and elements may have used one too. Put on one zero, their energies agreed within 0.13 meV per atom in nine of ten, but about one magnetic run in fifty ended in another state."}, "notes": ["A learned potential took the relaxation's first steps, and DFT finished it. No distortion of lower symmetry was looked for, except any that an order of spins or orbitals brings, so the crystal may be unstable against one.", "The values with spin–orbit coupling rest on a further run, with no atom moved and the spins started along c. All the others leave it out.", "The hull is built from a list of measured and predicted phases of these elements, in the same method. Most of those were relaxed by a learned potential and then loosely by DFT, which in a few left the potential's cell as it was.", "In our tests the cohesive energies of 22 transition metals missed by 0.4 eV per atom on average, and a compound carries its elements' errors in proportion.", "The states at the Fermi level are averaged over about 0.1 eV.", "The formation energy is relative to antiferromagnetic bcc Cr, ferromagnetic bcc Fe and fcc Pt.", "Our list of phases has no other structure of this formula, so none was compared.", "r²SCAN puts the magnetic metals Cr, Fe and Co too low in energy beside many of their compounds, so one that has been made can seem unstable, most of all where that element is among its competing phases. In our tests, the formation energies of CoSb, Co₂P, Zr₂Co, HfCo₂, FeGe, FeSi and Cr₃Si lay about 0.1 to 0.2 eV per atom above measured ones, but those of Pt's alloys with Cr or Fe (CrPt₃, FePt, FePt₃ and Fe₃Pt) lay about as far below.", "r²SCAN can give a metal moments that are too large, or that the real one lacks, and can choose the wrong order."], "values": {"formation_energy_eV_per_atom": -0.218, "energy_above_hull_meV_per_atom": 28, "cohesive_energy_eV_per_atom": 4.84, "band_gap_eV": 0.0, "states_at_fermi_level_per_eV_per_atom": 0.36, "unenhanced_sommerfeld_coefficient_mJ_per_K2_per_mol_of_atoms": 0.84, "density_g_per_cm3": 11.31, "volume_Å3_per_atom": 13.16, "magnetic_order": "ferrimagnetic", "kind_of_order_is_decided_in_this_method": true, "net_moment_μB_per_formula_unit": 1.93, "formation_energy_with_spin_orbit_eV_per_atom": -0.215, "band_gap_with_spin_orbit_eV": 0.0, "states_at_fermi_level_with_spin_orbit_per_eV_per_atom": 0.36, "dimensions_of_bonding": 3, "is_polar": false, "nearest_neighbours_Å": {"Cr–Pt": 2.62, "Fe–Fe": 2.62}, "neighbours": {"Cr": "4 Pt at 2.62 Å and 8 Fe at 2.66 Å [cuboctahedron]", "Fe": "4 Fe at 2.62 Å, 4 Cr at 2.66 Å and 4 Pt at 2.66 Å [cuboctahedron]", "Pt": "4 Cr at 2.62 Å and 8 Fe at 2.66 Å [cuboctahedron]"}, "shortest_distances_of_other_pairs_Å": {"Cr–Cr": 3.71, "Pt–Pt": 3.71}, "lowest_mixture_of_other_formulas": [{"formula": "Fe8Pt", "space_group": "R-3", "share_of_atoms": 0.562, "formation_energy_eV_per_atom": -0.118, "structure_is_from": "our own calculations"}, {"formula": "CrPt", "space_group": "P4/mmm", "share_of_atoms": 0.375, "formation_energy_eV_per_atom": -0.477, "structure_is_from": "the Materials Project"}, {"formula": "Cr", "share_of_atoms": 0.062}], "energy_above_that_mixture_meV_per_atom": 28}, "structure": {"cell": {"a": 3.711, "c": 3.824}, "sites": [["Cr", "1a", 0, 0, 0], ["Fe", "2e", 0, 0.5, 0.5], ["Pt", "1c", 0.5, 0.5, 0]], "relaxed_in": "r²SCAN", "before_relaxation": {"source": "a calculated one from the Alexandria database", "space_group": "P4/mmm", "cell": {"a": 3.716, "c": 3.753}, "sites": [["Cr", "1a", 0, 0, 0], ["Fe", "2e", 0, 0.5, 0.5], ["Pt", "1c", 0.5, 0.5, 0]]}}, "notes_on_the_results": {"notes": ["The relaxed crystal is itself among the listed phases, one from Alexandria."]}, "run_times": {"relaxation_and_ground_state": ["The learned potential PET-OMat, first guess at the structure, which DFT may not use (4 atoms): 10 s on 4 vCPUs (AMD EPYC).", "r²SCAN single point, 16 runs (spin-polarised): from 6 s (4 atoms, 180 k-points) to 30 s (8 atoms, 384 k-points, light settings) on 4 vCPUs, summing to 3.9 min.", "r²SCAN single point, 2 runs (8 atoms, 432 k-points, spin-polarised, light settings): 8 to 13 s each on 16 vCPUs (AMD EPYC).", "r²SCAN relaxation, 3 runs (4 atoms, 686 k-points, spin-polarised): from 12 s (2 steps) to 28 s (7 steps) on 4 vCPUs (AMD EPYC), summing to 65 s.", "r²SCAN relaxation, 4 runs (spin-polarised): from 9 s (8 atoms, 7×7×7 k-mesh, 2 steps) to 24 s (4 atoms, 3,564 k-points, 6 steps) on 16 vCPUs (AMD EPYC), summing to 74 s.", "r²SCAN single point (4 atoms, 768 k-points, spin-polarised, light settings): 16 s on 4 vCPUs (AMD EPYC).", "r²SCAN single point with band energies (4 atoms, 3,888 k-points, bands at 354 k-points, spin-polarised): 11 s on 16 vCPUs (AMD EPYC).", "r²SCAN single point with density of states (4 atoms, 2,662 k-points, spin-polarised): 22 s on 4 vCPUs (AMD EPYC).", "r²SCAN+SOC single point with density of states (4 atoms, 2,662 k-points): 86 s on 16 vCPUs (AMD EPYC).", "Together these used 74 vCPU-minutes."]}}